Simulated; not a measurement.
{"formula": "CsAgTe2", "space_group": "C2/m", "property": "band gap", "method": {"name": "HSE06, without phonons or spin–orbit coupling, but for the values that name the coupling", "program": "dft", "known_error": "In our tests on 80 compounds of Cu or Ag, HSE06 missed the measured gap by 0.35 eV on average, and was usually too narrow."}, "notes": ["HSE06's band edges were sought on its k-mesh, at points where the ground state's bands lie at or near their edges, and where its own levels pointed to a narrower gap. So a place that symmetry doesn't fix is usually taken from those bands, and is only rough.", "The change that spin–orbit coupling makes to the gap is from HSE06 made self-consistent with it.", "Coordinates of k are in the reciprocal axes of the conventional cell."], "structure": {"cell": {"a": 10.73, "b": 7.267, "c": 7.527, "beta": 96.12}, "sites": [["Cs", "4i", 0.2197, 0, 0.6982], ["Ag", "4g", 0, 0.2998, 0], ["Te", "4i", 0.1319, 0, 0.179], ["Te", "4i", 0.3929, 0, 0.2716]], "relaxed_in": "r²SCAN+rVV10", "starting_structure": "a calculated one from the Alexandria database"}, "values": {"band_gap_eV": 0.83, "gap_type": "indirect", "valence_top_at": "zone-boundary point k = (1, 0, 0)", "conduction_bottom_at": "near k = (0.65, 0, 0.28)", "least_direct_gap_eV": 1.0, "least_direct_gap_at": "near k = (0.85, 0, 0.11)", "band_gap_with_spin_orbit_eV": 0.69, "least_direct_gap_with_spin_orbit_eV": 0.85}, "ground_state": {"method": "r²SCAN+rVV10", "program": "dft", "energy_above_hull_meV_per_atom": 20, "band_gap_eV": 0.4, "band_gap_with_spin_orbit_eV": 0.29, "magnetic_order": "none"}, "notes_on_the_results": {"notes": ["At their nearest, the two edges' k-points lie 0.29 Å⁻¹ apart."]}, "run_times": {"this_property": ["HSE06 single point with band energies, 2 runs (8 atoms): 10 s (18 k-points, bands at 3 k-points) and 27 s (75 k-points, bands at 5 k-points) on 16 vCPUs (AMD EPYC).", "HSE06 single point (8 atoms, 75 k-points): 37 s on 16 vCPUs (AMD EPYC).", "HSE06+SOC single point with band energies (8 atoms, 18 k-points, bands at 3 k-points): 62 s on 16 vCPUs (AMD EPYC).", "Together these used 36 vCPU-minutes."]}}